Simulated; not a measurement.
{"formula": "EuCu5", "space_group": "P6/mmm", "property": "Mössbauer parameters", "of": {"nucleus": "151Eu"}, "method": {"name": "r²SCAN", "program": "dft", "known_error": "In our tests its isomer shifts missed 26 measured ones by 1.3 mm/s on average, of a range of 14."}, "notes": ["The parameters are for atoms at rest. Velocities are for the γ ray of 21.54 keV. The coupling is eQVzz, for the ground level's tabulated quadrupole moment Q of +903 mb (Stone, IAEA, INDC(NDS)-0833, 2021).", "The isomer shift is against EuF₃, from the density at the nucleus by a straight line that is fitted to the measured shifts of 26 sites. It spreads the shifts of Eu(II) about half as widely again as they are measured. For Eu(III) it has held only in oxides and a fluoride. Beside Cl and Br, r²SCAN left that ion partly divalent, and its shift 4 mm/s too low. We haven't compared this nucleus's calculated couplings with measured ones.", "Spin–orbit coupling is left out, which can move the gradients at and beside Eu. In our tests it moved some heavy elements' by next to nothing, and Bi's in Bi₂Se₃ by over half.", "The gradients are those of the magnetic state, whose order, uneven filling of the orbitals or slight distortion can give a site a gradient or an asymmetry that the structure's symmetry forbids.", "In a metal, Eu that is really trivalent or of intermediate valence can come out too nearly divalent, with a shift that is several mm/s too low.", "The remaining notes are on the crystal's structure and ground state.", "r²SCAN puts Eu's filled 4f levels too high, which narrows the gap of a compound of divalent Eu or closes it, and its volume can be 5% too small. It also binds trivalent Eu too weakly, by about 0.6 eV for each Eu atom beyond its usual error, in our test against measurement.", "r²SCAN can choose the wrong magnetic order in a metal."], "structure": {"cell": {"a": 5.113, "c": 4.014}, "sites": [["Eu", "1a", 0, 0, 0], ["Cu", "2c", "1/3", "2/3", 0], ["Cu", "3g", 0.5, 0, 0.5]], "relaxed_in": "r²SCAN", "starting_structure": "a calculated one from the Materials Project"}, "values": {"sites": {"Eu": {"isomer_shift_mm_per_s": -5.4, "quadrupole_coupling_mm_per_s": 13.47, "Vzz_1e21_V_per_m2": 10.7, "asymmetry": 0, "Vzz_axis": "along c"}}}, "ground_state": {"method": "r²SCAN", "program": "dft", "energy_above_hull_meV_per_atom": 0, "magnetic_order": "ferromagnetic"}, "notes_on_the_results": {"notes": ["No hyperfine field is given, since in our tests at Eu and Gd its contact part was 3 to 8 times the whole measured field."]}, "run_times": {"this_property": ["r²SCAN single point with electric field gradients, 2 runs (6 atoms, spin-polarised): 35 s (2,704 k-points) and 59 s (5,120 k-points) on 16 vCPUs (AMD EPYC)."]}}